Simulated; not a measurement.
{"formula": "Cu4SBr3", "space_group": "Pmn2_1", "property": "orbital make-up of the electronic states", "method": {"name": "r²SCAN, with Löwdin's projections of the states", "program": "our DFT code", "known_error": "In our tests on 61 crystals, our DFT code and VASP agreed within 0.05 eV on a centre and 1 point on a share nine times in ten, but another choice of orbitals often changes a share by 10 to 60% of itself, and typically moves a centre by 0.1 eV, or by 0.3 for an early metal's d and 0.7 for a metal's p."}, "notes": ["Our DFT code projects the states on free atoms' orbitals, made orthogonal by Löwdin's method, and our own script averages over energy, so counts and shares are approximate.", "A shell's centre is the mean energy of the middle 80% of its filled states, over all its element's atoms, and its marks are the means around their 10% and 90% points. Its count includes its share of the bonds, so a formally empty shell has one too.", "Energies are from the Fermi level, and states are counted down to −12 eV, or −17 for S 3p and Br 4p. A shell may have gaps between its marks, so its centre is a mean and needn't be a level. Weight in a distant band can pull a mark far out, and the centre too.", "Densities of states are of both spins, and are converged to about 5%, except beside narrow peaks and in dips. Those at the Fermi level are averaged over about 0.1 eV, so beside a steep edge they take in its tail.", "The rest of the states lies in shells that aren't named, such as most elements' outer s, or in no orbital, as between the atoms. Most metals' empty p shells aren't projected on, so their neighbours' counts and shares take in part of that weight.", "These states are calculated without spin–orbit coupling, which would split Br 4p.", "The remaining notes are on the crystal's structure and ground state.", "r²SCAN binds monovalent Cu in halides too weakly against divalent Cu and the metal, by 0.3 to 0.5 eV for each Cu atom in our tests against measurement. So it makes the real CuCl, CuBr and CuI unstable, and halides with less Cu too stable."], "values": {"filled_shells": {"Cu 3d": {"electrons_per_atom": 9.7, "centre_eV": -1.66, "lower_mark_eV": -3.5, "upper_mark_eV": -0.7}, "S 3p": {"electrons_per_atom": 5.0, "centre_eV": -3.61, "lower_mark_eV": -5.5, "upper_mark_eV": -0.3}, "Br 4p": {"electrons_per_atom": 5.5, "centre_eV": -4.44, "lower_mark_eV": -5.7, "upper_mark_eV": -1.3}}, "states_at_the_fermi_level_per_eV_per_atom": 0.66, "mean_states_per_eV_per_atom_in_ranges_from_the_fermi_level": {"−1.5 to 0 eV": 1.51, "−0.3 to 0 eV": 1.05, "0 to 0.3 eV": 0.41, "0 to 1.5 eV": 0.084}, "shares_at_the_fermi_level_percent": {"Cu 3d": 57, "S 3p": 21, "Br 4p": 18, "the rest": 4}, "states_at_the_fermi_level_per_eV_per_atom_of_its_element": {"Cu 3d": 0.75, "S 3p": 1.11, "Br 4p": 0.31}}, "structure": {"cell": {"a": 7.794, "b": 6.771, "c": 6.499}, "sites": [["Cu", "2a", 0, 0.1358, 0], ["Cu", "2a", 0, 0.8379, 0.4491], ["Cu", "4b", 0.2251, 0.6833, 0.9934], ["S", "2a", 0, 0.8332, 0.1152], ["Br", "2a", 0, 0.1676, 0.6174], ["Br", "4b", 0.2492, 0.6646, 0.6145]], "relaxed_in": "r²SCAN", "starting_structure": "a calculated one from the Alexandria database"}, "ground_state": {"method": "r²SCAN", "program": "our DFT code", "energy_above_hull_meV_per_atom": 35, "magnetic_order": "none"}, "notes_on_the_results": {"notes": ["Within 1.5 eV of the Fermi level the density of states, per eV and atom and averaged over about 0.1 eV, is highest (2.82) at the lower end of that range. Within 1.5 eV of the Fermi level it is lowest (0.000) at +1.15 eV."]}, "run_times": {"this_property": ["Our DFT code, r²SCAN single point with density of states (16 atoms, 180 k-points, 900-point k-mesh for the density of states): 3.3 min on 16 vCPUs (Intel Xeon)."]}}